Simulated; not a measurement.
{"film": "amorphous InGaZnO₄", "gas": "Kr", "method": "Plane-wave PAW DFT in VASP 6.6.1, at Γ, in fixed periodic cells with one neutral molecule or atom of the gas. The learned potential PET-MAD-S 1.6, with D3, proposed the sites and paths, and chose the optimiser's steps. Any structure here was then relaxed on r²SCAN+rVV10's own forces, with a cutoff of 400 eV and VASP's standard PAW datasets for most non-metals. Those settings also gave the vibrations, and leave multiple bonds such as N₂'s about 1% too long. Energies are single points at those structures, with more accurate datasets and a cutoff of 600 eV, in r²SCAN+rVV10, rev-vdW-DF2, PBE0-D3(BJ) and r²SCAN. The last lacks long-range dispersion, and any of them may prefer another site or path than the first's. Spin is assumed to be absent. Energies have no zero-point or thermal term, unless they say so.", "cells": "The film is modelled by 6 periodic cells, with no surface, which were chosen from 8 for a low energy and a wide gap. First the learned potential PET-MAD-S 1.6 quenched them from the melt at a median of about 60 K/ps, with springs to keep hot anions from pairing. r²SCAN, in an earlier build of our DFT code, then aged each by keeping whichever of over 100 local disturbances lowered it, and r²SCAN+rVV10 relaxed it to zero stress. This case tried 5 of them, with their atoms relaxed again in VASP.", "check_against_measurements": "This case has no verdict of its own. r²SCAN+rVV10's medians, with zero-point energy, were compared with measurements by marks that were set beforehand. Plain, melt-quenched amorphous SiO₂ passes, against silica glass. For He, Ne, H₂, O₂, Ar and N₂ the barriers to diffusion are off by 0.11 eV (14%) on average, and the permeabilities, at 200 to 1,000 °C, by a factor of 5. With Kr too, the permeabilities' activation energies are off by 0.16 eV (19%). Ar's barriers are too high, and O₂'s and N₂'s too low. SiO₂ of ordinary density that was built by bond switching is too open: its permeabilities are about 30 times too high, and their activation energies just miss their mark of 25%. A looser set of four barriers to diffusion, whose real films may differ from these cells, is off by 44%, and misses its mark of 35%. He's in amorphous ZrSiO₄ is within 1%, and water's is too low by under 10% in SiO₂ and by about a quarter in porous SiCOH, but H₂'s in hydrogenated carbon is six times too high. Against membranes that probably have pores or defects, with no mark, the activation energies of He and H₂ in SiC:H are six to eight times too high, and in the most methylated SiCOH, He's is about 20% too high and CO₂'s a third of the measured one. So a deposited film may pass a gas far more easily than these cells do.", "known_errors": "These are of the barrier to permeation in r²SCAN+rVV10, with percentages of the values' mean size. A case's cells scatter by 0.42 eV (37%) on average, as a standard deviation, so a median of five is itself rough. In cells of 22 films, nearly all of light elements, eight k-points or single points in a second code (our DFT code) each moved it by under 0.01 eV (under 1%) on average. Relaxing at the final settings moved it by 0.02 eV (1%), mostly through one cell that fell by a fifth. In the learned potential, eight copies of the cell with one molecule lowered it by 0.04 eV (3%) on average, and by up to 0.12 eV, in the 20 that converged. A harder search from another seed gave the same value, to 0.03 eV, in 24 of 28 cells, a lower one in two, a higher one in one, and no path in one. ", "film_alone": {"atoms_in_a_cell": {"Ga": 15, "In": 15, "O": 60, "Zn": 15}, "density_g_per_cm3": 6.11, "median_gap_at_Γ_eV": {"r²SCAN+rVV10": 1.43, "rev-vdW-DF2": 0.98, "PBE0-D3(BJ)": 3.34, "r²SCAN": 1.48}}, "definitions": "A cell's path is the lowest that was found on which the gas can go on without end, in any one direction, through the periodic film. A window is a narrow place between two voids, and a top is a maximum of the energy along a path. The barrier to permeation is the highest top's energy minus the free gas's, and is negative where the whole path lies below that. The barrier to diffusion is that top's energy minus the cell's lowest site's, for a gas that has come to equilibrium among the sites. The gas has to stay whole, with no new covalent bond, though it may bind to a metal's ion, and H₂O, NH₃, HF and H₂ to any cation. Nothing here includes pinholes, cracks, grain boundaries, pores wider than a cell or transport after a reaction, any of which can carry far more in a real film. The potential searched the windows, dropping any hop in which the gas reacts, and it alone shows that a path joins up. DFT converged those of its tops that could be the highest, and their rivals, and then relaxed to both sides of the highest. A ring is a loop of the film's bonds at that top. The gas is followed in straight lines from the top to the minima on both sides, and may cross the smallest ring well before or after the top, which counts only if that ring is still whole. A larger ring is also named if one was found around the gas at the top. A top's lowest vibration is taken for the one along the path, and is left out. The gas's vibrations are harmonic, with the film held. One whose force constant is negative or under 0.05 eV/Å² is listed as soft, and is raised to that wherever it's used. The film's strain energy is that of its atoms as they stand, with the gas taken away, minus the relaxed film's. Two of the film's atoms count as bonded up to 0.33 Å beyond their covalent radii's sum, but not a metal to a metal, Si or Ge, nor two cations that only share an edge. A bond is listed as broken or made only if their distance also changes by more than 0.5 Å.", "cells_with_a_value": 5, "doubts": ["Some of these results are doubtful; see the notes after them."], "median_barrier_to_permeation_eV": {"r²SCAN+rVV10": 4.72, "rev-vdW-DF2": 4.98, "PBE0-D3(BJ)": 4.69, "r²SCAN": 5.11}, "methods_with_dispersion_agree_on_that": {"on_the_sign": true, "spread_eV": 0.29, "as_a_percent_of_r²SCAN+rVV10's": 6}, "median_barrier_to_diffusion_eV": {"r²SCAN+rVV10": 2.83, "rev-vdW-DF2": 2.76, "PBE0-D3(BJ)": 2.85, "r²SCAN": 2.84}, "r²SCAN+rVV10's_medians_with_the_gas's_zero-point_energy_eV": {"permeation": 4.74, "diffusion": 2.83}, "rough_permeability": {"about": "By transition-state theory at each cell's highest top alone: (kT/h) × (q_top/q_gas) × exp(−E/kT) × L²/(3V) ÷ RT. E is the barrier to permeation with no zero-point energy, L the path's repeat and V the cell's volume. q_top is the partition function of the gas's vibrations there, less the lowest, and q_gas the free ideal gas's in a unit volume, both from the bottoms of their wells. Every method takes r²SCAN+rVV10's vibrations. For a dilute gas, the flux through a film is this times the difference in pressure, divided by the thickness. It leaves out other paths and tops, tunnelling, the film's own motion and any change in the film on heating. It's therefore uncertain by a power of ten at best, and by many where the barrier is high, the film is cold or the cells differ.", "median_log10_of_mol_per_m_s_Pa": {"25 °C": {"r²SCAN+rVV10": -94.6, "rev-vdW-DF2": -99.1, "PBE0-D3(BJ)": -94.2, "r²SCAN": -101.2}, "200 °C": {"r²SCAN+rVV10": -65.0, "rev-vdW-DF2": -67.8, "PBE0-D3(BJ)": -64.7, "r²SCAN": -69.2}, "400 °C": {"r²SCAN+rVV10": -50.0, "rev-vdW-DF2": -52.0, "PBE0-D3(BJ)": -49.8, "r²SCAN": -52.9}}, "r²SCAN+rVV10's_in_each_cell": {"25 °C": [-89.5, -99.5, -98.3, -86.4, -94.6], "200 °C": [-61.8, -68.1, -67.3, -59.7, -65.0], "400 °C": [-47.7, -52.1, -51.6, -46.2, -50.0]}}, "by_cell": {"cell 1": {"search": "The potential tried 70 windows and relaxed 193 hops among 75 sites, in 73,306 force calls. The path repeats after 10.8 Å. DFT was run at 7 of its 15 tops, and at 1 of rival paths.", "highest_top": {"energy_above_the_free_gas_eV": {"r²SCAN+rVV10": 4.42, "rev-vdW-DF2": 4.68, "PBE0-D3(BJ)": 4.42, "r²SCAN": 4.83}, "r²SCAN+rVV10": {"it_is": "a converged saddle", "zero-point_energy_above_the_free_gas's_eV": 0.02, "gas's_wavenumbers_per_cm": [170, 180], "nearest_contacts_Å": "Kr···Zn 2.59, Kr···O 2.71, Kr···Ga 2.75, Kr···O 2.77, Kr···O 2.79, Kr···O 2.84", "gas's_Bader_charge": 0.02, "from_its_centre_to_the_untouched_film's_nearest_atom_Å": 1.62, "film's_largest_move_Å": "O 1.25", "film's_strain_energy_eV": 3.13, "film's_bonds_changed": {"broken": {"Ga–O": 1, "Zn–O": 4}, "made": {"Zn–O": 3}}, "film's_atoms_within_4_Å_of_that_centre": "Zn 2.27 0.91 0.84; O -1.61 0.12 2.18; Ga -0.14 1.63 -2.21; O -2.26 -1.47 -0.61; O 2.36 -1.01 1.08; O -1.90 1.30 -1.67; O 1.55 0.98 -2.18; O -0.34 -2.68 0.98; Ga -0.99 -1.58 2.31; In 2.11 -0.94 -2.33; O 1.48 2.45 1.65; O 0.09 -1.75 -2.89; Ga -1.76 1.94 2.16; Ga -3.25 0.02 -0.99; Zn -1.35 -2.50 -1.91; O -1.52 3.04 0.72; In 1.65 -3.15 0.43; O 0.45 3.28 -1.44; Zn 0.51 3.73 0.47; Zn 2.11 -1.58 2.92"}}, "barrier_to_diffusion_eV": {"r²SCAN+rVV10": 2.58, "rev-vdW-DF2": 2.53, "PBE0-D3(BJ)": 2.57, "r²SCAN": 2.59}, "the_step_across_that_top_in_r²SCAN+rVV10": {"gas's_move_Å": 0.7, "film's_largest_move_Å": 1.5, "top_above_the_minima_on_its_two_sides,_at_the_relaxations'_settings_eV": [0.37, 0.06]}}, "cell 2": {"search": "The potential tried 70 windows and relaxed 262 hops among 90 sites, in 81,812 force calls. The path repeats after 10.9 Å. DFT was run at 4 of its 12 tops, and at 4 of rival paths.", "highest_top": {"energy_above_the_free_gas_eV": {"r²SCAN+rVV10": 5.01, "rev-vdW-DF2": 5.22, "PBE0-D3(BJ)": 5.03, "r²SCAN": 5.43}, "r²SCAN+rVV10": {"it_is": "a converged saddle", "zero-point_energy_above_the_free_gas's_eV": 0.02, "gas's_wavenumbers_per_cm": [140, 200], "nearest_contacts_Å": "Kr···Zn 2.53, Kr···O 2.68, Kr···O 2.78, Kr···O 2.79, Kr···O 2.80, Kr···O 2.85", "gas's_Bader_charge": 0.01, "from_its_centre_to_the_untouched_film's_nearest_atom_Å": 0.84, "film's_largest_move_Å": "Zn 1.78", "film's_strain_energy_eV": 3.23, "film's_bonds_changed": {"broken": {"Zn–O": 3}, "made": {"Ga–O": 1, "Zn–O": 1}}, "film's_atoms_within_4_Å_of_that_centre": "Zn -2.26 1.10 0.29; O 1.24 -1.78 1.57; O 2.62 0.86 0.36; O -2.71 -0.58 -0.35; O 0.29 -2.10 -1.82; O -1.36 1.53 1.98; O 1.62 0.45 -2.32; O -0.83 2.71 -0.46; Ga 2.27 -0.25 1.77; In 0.72 2.24 -1.82; In -1.80 -1.77 -1.79; In 1.38 -2.87 -0.20; O 1.37 0.87 2.92; O -1.72 -2.69 1.16; Ga 0.78 -0.91 -3.31; In 3.38 -0.11 -1.33; Ga 0.20 2.32 2.83; O -1.16 -0.82 -3.49; In -0.29 -2.56 2.80; Ga -1.70 3.40 1.04; Ga -3.36 -1.77 1.24"}}, "barrier_to_diffusion_eV": {"r²SCAN+rVV10": 2.83, "rev-vdW-DF2": 2.76, "PBE0-D3(BJ)": 2.85, "r²SCAN": 2.84}, "the_step_across_that_top_in_r²SCAN+rVV10": {"gas's_move_Å": 0.5, "film's_largest_move_Å": 2.9, "top_above_the_minima_on_its_two_sides,_at_the_relaxations'_settings_eV": [1.32, 0.58]}}, "cell 3": {"search": "The potential tried 70 windows and relaxed 198 hops among 87 sites, in 84,349 force calls. The path repeats after 11.2 Å. DFT was run at 8 of its 16 tops, and at 4 of rival paths.", "highest_top": {"energy_above_the_free_gas_eV": {"r²SCAN+rVV10": 4.93, "rev-vdW-DF2": 5.13, "PBE0-D3(BJ)": 4.87, "r²SCAN": 5.33}, "r²SCAN+rVV10": {"it_is": "a converged saddle", "zero-point_energy_above_the_free_gas's_eV": 0.02, "gas's_wavenumbers_per_cm": [160, 200], "nearest_contacts_Å": "Kr···Zn 2.60, Kr···O 2.61, Kr···O 2.71, Kr···O 2.80, Kr···O 2.82, Kr···In 2.84", "gas's_Bader_charge": 0.01, "from_its_centre_to_the_untouched_film's_nearest_atom_Å": 1.64, "film's_largest_move_Å": "O 1.67", "film's_strain_energy_eV": 3.02, "part_of_that_which_stays_once_the_film_is_relaxed_without_the_gas_eV": 0.54, "film's_bonds_changed": {"broken": {"Ga–O": 3, "In–O": 2, "Zn–O": 3}, "made": {"Ga–O": 4, "In–O": 3, "Zn–O": 1}}, "film's_atoms_within_4_Å_of_that_centre": "Zn -1.05 -2.34 -0.45; O 1.56 0.62 1.99; O -1.68 1.53 1.46; O -0.61 1.97 -1.90; O 2.24 0.24 -1.69; In 2.04 -1.77 -0.87; O 0.26 -2.20 -1.78; O -2.57 -0.05 -1.37; Zn 0.73 0.78 -2.74; O 1.59 -2.22 1.12; Ga 0.05 1.86 2.32; O -1.72 -2.08 1.29; Zn -2.42 -0.27 1.75; Zn 0.66 2.93 -0.94; In -2.38 1.99 -0.53; O 0.93 2.99 0.99; Zn 0.03 -2.77 2.11; Ga 2.28 -0.86 2.78; O -0.65 -0.37 -3.89"}}, "barrier_to_diffusion_eV": {"r²SCAN+rVV10": 3.9, "rev-vdW-DF2": 3.83, "PBE0-D3(BJ)": 3.79, "r²SCAN": 3.89}, "the_step_across_that_top_in_r²SCAN+rVV10": {"gas's_move_Å": 0.7, "film's_largest_move_Å": 1.8, "top_above_the_minima_on_its_two_sides,_at_the_relaxations'_settings_eV": [1.31, 0.51]}}, "cell 4": {"search": "The potential tried 70 windows and relaxed 221 hops among 74 sites, in 79,949 force calls. The path repeats after 15.2 Å. DFT was run at 7 of its 28 tops, and at 8 of rival paths.", "highest_top": {"energy_above_the_free_gas_eV": {"r²SCAN+rVV10": 4.25, "rev-vdW-DF2": 4.53, "PBE0-D3(BJ)": 4.22, "r²SCAN": 4.65}, "r²SCAN+rVV10": {"it_is": "a converged saddle", "zero-point_energy_above_the_free_gas's_eV": 0.02, "gas's_wavenumbers_per_cm": [150, 220], "nearest_contacts_Å": "Kr···Zn 2.45, Kr···O 2.61, Kr···Ga 2.67, Kr···O 2.69, Kr···O 2.88, Kr···O 2.92", "gas's_Bader_charge": 0.02, "from_its_centre_to_the_untouched_film's_nearest_atom_Å": 0.95, "film's_largest_move_Å": "Zn 1.57", "film's_strain_energy_eV": 2.74, "film's_bonds_changed": {"broken": {"In–O": 2, "Zn–O": 4}, "made": {"In–O": 1, "Zn–O": 3}}, "film's_atoms_within_4_Å_of_that_centre": "Zn 2.23 -0.03 1.00; O -1.29 1.74 -1.45; Ga -2.51 0.63 -0.63; O -0.54 -2.64 0.00; O 1.33 -1.15 2.28; O 2.46 1.55 -0.18; O 2.51 -1.42 -0.52; O -2.82 0.08 1.18; In -2.24 -1.92 0.85; O -2.73 -1.04 -1.28; Ga -1.02 3.03 -0.15; O 1.76 1.29 -2.59; Ga 1.50 2.81 -1.37; Zn 1.42 -2.68 -1.76; Zn -0.12 -0.86 3.45; O -1.65 2.85 1.57; O 0.75 -1.34 -3.33; O 0.69 3.59 0.12; In 0.70 -3.24 1.63; In 3.33 0.12 -1.65; Ga 0.58 0.46 -3.72; O -1.18 -2.43 2.80; O 1.26 2.52 2.72"}}, "barrier_to_diffusion_eV": {"r²SCAN+rVV10": 2.65, "rev-vdW-DF2": 2.69, "PBE0-D3(BJ)": 2.54, "r²SCAN": 2.63}, "the_step_across_that_top_in_r²SCAN+rVV10": {"gas's_move_Å": 4.2, "film's_largest_move_Å": 1.5, "smallest_ring_found_that_the_gas_passes_through": "Ga₃In₂ZnO₆", "top_above_the_minima_on_its_two_sides,_at_the_relaxations'_settings_eV": [2.42, 0.31]}}, "cell 5": {"search": "The potential tried 70 windows and relaxed 171 hops among 75 sites, in 62,015 force calls. The path repeats after 10.9 Å. DFT was run at 3 of its 11 tops, and at 3 of rival paths.", "highest_top": {"energy_above_the_free_gas_eV": {"r²SCAN+rVV10": 4.72, "rev-vdW-DF2": 4.98, "PBE0-D3(BJ)": 4.69, "r²SCAN": 5.11}, "r²SCAN+rVV10": {"it_is": "a converged saddle", "zero-point_energy_above_the_free_gas's_eV": 0.02, "gas's_wavenumbers_per_cm": [160, 200], "nearest_contacts_Å": "Kr···O 2.64, Kr···In 2.65, Kr···O 2.79, Kr···O 2.80, Kr···Zn 2.87, Kr···O 2.90", "gas's_Bader_charge": 0.04, "from_its_centre_to_the_untouched_film's_nearest_atom_Å": 2.04, "film's_largest_move_Å": "Zn 1.82", "film's_strain_energy_eV": 3.79, "part_of_that_which_stays_once_the_film_is_relaxed_without_the_gas_eV": 0.52, "film's_bonds_changed": {"broken": {"In–O": 3, "Zn–O": 4}, "made": {"In–O": 2, "Zn–O": 3}}, "film's_atoms_within_4_Å_of_that_centre": "O 1.09 2.28 -0.75; In -0.73 -2.17 1.33; O -2.74 0.52 -0.16; O -0.69 0.58 -2.65; Zn -1.78 1.68 -1.50; O 2.87 -0.29 0.32; O 0.91 -2.74 0.31; In 2.38 1.62 0.75; O -1.57 2.06 1.95; Zn 2.27 -1.92 1.40; O -2.14 -2.55 -0.35; O -1.83 -1.01 2.69; Zn -2.91 0.42 1.75; O 0.85 -1.76 2.86; Ga -3.51 -1.11 -0.64; O 2.11 -0.93 -3.00; Zn 0.74 0.18 -3.76; In -0.19 -0.26 3.91; O 0.81 1.47 3.55; Ga -0.14 2.85 2.76; O 1.48 3.26 1.77"}}, "barrier_to_diffusion_eV": {"r²SCAN+rVV10": 3.03, "rev-vdW-DF2": 3.06, "PBE0-D3(BJ)": 2.96, "r²SCAN": 3.01}, "the_step_across_that_top_in_r²SCAN+rVV10": {"gas's_move_Å": 2.4, "film's_largest_move_Å": 1.8, "smallest_ring_found_that_the_gas_passes_through": "In₃Zn₃O₆", "top_above_the_minima_on_its_two_sides,_at_the_relaxations'_settings_eV": [0.05, 1.95]}}}, "notes_on_the_results": {"doubts": ["The search in cell 1 stopped at its limit, so a lower path is more likely to have been missed there.", "Across cell 2's highest top the gas's centre moves only 0.5 Å, so there it only turns or shifts, and a lower path may avoid that.", "In cell 2, r²SCAN+rVV10 confirmed no saddle at 2 of the path's tops, and slid well aside and below the proposal there, so the value may be too low.", "The search in cell 2 stopped at its limit, so a lower path is more likely to have been missed there.", "Across cell 3's highest top the gas's centre moves only 0.7 Å, so there it only turns or shifts, and a lower path may avoid that.", "The search in cell 3 stopped at its limit, so a lower path is more likely to have been missed there.", "In cell 4, r²SCAN+rVV10 confirmed no saddle at 3 of the path's tops, and slid well aside and below the proposal there, so the value may be too low.", "The search in cell 4 stopped at its limit, so a lower path is more likely to have been missed there.", "At cell 4's lowest site, the film's relaxation with the gas taken out failed, so that energy may include a settling of the film's own.", "The search in cell 5 stopped at its limit, so a lower path is more likely to have been missed there."]}, "run_times": ["r²SCAN+rVV10 relaxation and vibrations of the free gas, in VASP (1 atoms): 47 s on 16 vCPUs (AMD EPYC).", "single points in r²SCAN+rVV10, then rev-vdW-DF2, then r²SCAN, then PBE0-D3(BJ), in VASP, 16 runs (1 to 106 atoms): 177 to 18,451 s each on 16 vCPUs (AMD EPYC, Intel Xeon).", "r²SCAN+rVV10 relaxation of the film alone, in VASP, 14 runs (105 atoms): 602 to 11,153 s each on 16 vCPUs (AMD EPYC, Intel Xeon).", "the search for sites and paths with the learned potential PET-MAD-S 1.6, 5 runs (106 atoms): 9,225 to 11,389 s each on 16 vCPUs (AMD EPYC).", "r²SCAN+rVV10 relaxation of the gas at a site, in VASP, 12 runs (106 atoms): 551 to 1,795 s each on 16 vCPUs (AMD EPYC, Intel Xeon).", "r²SCAN+rVV10 search for the saddle at a top, in VASP, 49 runs (106 atoms): 1,019 to 14,704 s each on 16 vCPUs (AMD EPYC, Intel Xeon).", "r²SCAN+rVV10 relaxations from both sides of the highest top, in VASP, 5 runs (106 atoms): 4,484 to 9,157 s each on 16 vCPUs (AMD EPYC).", "single points in r²SCAN+rVV10, in VASP, 10 runs (105 atoms): 1,498 to 4,015 s each on 16 vCPUs (AMD EPYC, Intel Xeon).", "r²SCAN+rVV10 vibrations of the gas in the held film, in VASP, 10 runs (106 atoms): 1,065 to 4,011 s each on 16 vCPUs (AMD EPYC, Intel Xeon).", "r²SCAN+rVV10 second search for a saddle, with the electrons converged to 1e-7 eV, in VASP, 8 runs (106 atoms): 1,881 to 8,589 s each on 16 vCPUs (AMD EPYC, Intel Xeon).", "a relaxation of the film alone, in VASP, with no result: 2,516 s on 16 vCPUs (AMD EPYC)."]}